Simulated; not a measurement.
{"property": "core-level binding energies and their shifts (XPS)", "surface": "bare W(110)", "species": "SF4 (sulfur tetrafluoride), after a reaction on the surface. It is split into S (bonded to the surface's W) and 4 × F (bonded to the surface's W). Within the adsorbate 4 S–F bonds opened.", "structure_from": "r²SCAN+rVV10 in our DFT code relaxed it, after a search with a learned potential. That search was for the whole adsorbate and met this product on the way, so other products may lie lower, and the barrier to it wasn't calculated. In that functional it lies at -11.86 eV from the clean slab and the free adsorbate.", "series": ["Core levels of the products of the adsorption of fluorinating gases on bare W(110), changing the gas", "Core levels of the products of the adsorption of compounds of S on bare W(110), changing the ligands", "Core levels of the products of the adsorption of the compounds MF4 on bare W(110), changing the central atom M", "Core levels of the products of the adsorption of SF4 on the close-packed faces of bare metals, changing the metal", "Core levels of the products of the adsorption of SF4 on the metals, nitrides and oxides that meet in selective deposition, changing the surface"], "slab": "The slab was cut from the bulk crystal, with 4 atomic layers. The lowest 2 are held at the bulk's places. Here its cell has 64 W, S and 4 F in all, on 1.13 nm², which makes 0.88 of the added species per nm².", "definition": "A binding energy is the energy that takes one electron out of that atom's core shell, with the other electrons relaxed and the nuclei held, as in the main line of an X-ray photoelectron spectrum (XPS). It counts from the Fermi level. For a shift from a gas, the clean face's work function is added. A shift is this line less the other, so that a positive one is a higher binding energy. Its initial-state part is the change in the depth of the shell's Kohn–Sham level without a hole, and its final-state part is the rest, which is negative where the hole is better screened. Satellites, multiplets and vibrations are left out.", "method": "Plane-wave PAW DFT in VASP 6.6.1, in r²SCAN, RPBE and PBEsol, all on that one structure, with a cutoff of 450 eV, real-space projectors, Gaussian smearing of 0.15 eV, a Γ-centred 3×3 mesh, and the Coulomb kernel cut off across the vacuum. The PAW files are W_sv_GW, S_GW and F. Each energy is the difference of two self-consistent total energies, with and without the hole (ΔSCF). The hole is spherical and has no spin, and the rest of the core is frozen. The runs have no spin. The electron goes to the Fermi level. Our own classical correction, for a charge and its mirror image with the calculated dipole, takes out the repulsion of the hole's periodic images. Charges are Bader's, from critic2, and count the hole's own. They're only a rough guide to a shift, since a hole makes its atom's basin swell, and the border between two atoms of one element moves easily. So a species' gain of Bader electrons overstates what the hole draws from the slab, most of all where its atom is bonded to the surface. A bond here is a distance within about 0.4 Å of the sum of two covalent radii.", "scale": "The calculation gives only differences, so each functional is made to match one measured line of each element, which no shift depends on: S 2p3/2 at 170.2 eV in H2S gas (as given by Jolly, 1980); F 1s at 694.31 eV in HF gas (as given by Beach, 1985); W 4f7/2 at 31.4 eV from the Fermi level in tungsten (as given by the X-Ray Data Booklet).", "known_errors": "Our lab check was on faces of metals, clean and with atoms or small molecules. r²SCAN missed 19 measured shifts of the substrate's own top atoms by 0.07 eV on average, or 20% of their mean size (RPBE by 0.06 eV and PBEsol by 0.06 eV), and by 0.1 at most, and had the right sign in 15 of the 15 of 0.2 eV or more. It missed 34 binding energies by 0.20 eV on average, or 0.05% (RPBE by 0.26 eV and PBEsol by 0.27 eV), and by 0.7 at most. In a change of those from one species or surface to another it missed by 0.29 eV, or 23% of the changes' mean size. That met our own marks. It had no case like this one, with such a species on this sort of substrate, so these values' errors may be larger. On the molecules by which we chose the PAW files, r²SCAN's shifts differed on average from those of all-electron PySCF, whose whole core relaxes, by 0.29 eV for S (6%; 6 molecules; 0.05 eV in the final-state part alone), 0.03 eV for F (3%; 8 molecules; 0.01 eV in the final-state part alone) and 0.07 eV for W (1%; 4 molecules; 0.03 eV in the final-state part alone). In tests on Al, Cu or Ru, a line moved by 0.02 eV on average and 0.07 at most with the holes twice as far apart, at the same coverage (6 holes, in PBEsol); by 0.01 eV on average and 0.02 at most with a finer k-mesh (6 holes, in PBEsol); by 0.04 eV on average and 0.14 at most with a cutoff of 600 eV and exact projectors (6 holes, in r²SCAN). At the top of a tall species the holes' distance moved one by 0.11 eV. No thicker slab of a metal was tested. No shift of a surface species from a free molecule was checked against measurements, and such a one also has the error of the face's vacuum level. The lines are for this coverage, and include the field of the species in the other cells. In three PBEsol tests outside metals, a quarter of the coverage moved a line by 0.14 to 0.37 eV, or 14 to 27% of the species' change to the vacuum level. A line also depends on its structure: bonds 0.02 Å shorter moved one molecule's Hf 4f by 0.22 eV.", "substrate": {"about": "Its own lines are of a hole in a supercell of 64 atoms of the bulk crystal, at the slab's calculated lattice. The scales' crystals have lattices of their own, so even a pure metal's line can differ a little from the one that sets its scale.", "binding_energy_eV": {"W 4f7/2": {"r²SCAN": 31.39, "RPBE": 31.39, "PBEsol": 31.39}}, "clean_face's_work_function_eV": {"r²SCAN": 4.92, "RPBE": 4.68, "PBEsol": 4.92}, "work_function_with_the_species_in_r²SCAN_eV": 4.97}, "lines": [{"line": "S 2p3/2", "atom": "S1", "which_is": "S, bonded to 4 W of the surface", "atoms_like_it_with_itself": 1, "bond_lengths_ang": {"surface W": [2.39, 2.41, 2.64, 2.9]}, "height_over_the_clean_face's_outermost_heavy_atom_ang": 1.7, "binding_energy_eV": {"r²SCAN": 161.9, "RPBE": 161.98, "PBEsol": 162.06}, "shifts": [{"from": "free SF4's S bonded to 4 F", "eV": {"r²SCAN": -10.59, "RPBE": -10.33, "PBEsol": -10.08}, "initial-state_part_in_r²SCAN_eV": -6.0, "final-state_part_in_r²SCAN_eV": -4.59}], "in_r²SCAN": {"bader_charge_without_and_with_the_hole_e": [-0.88, -0.66], "species'_gain_of_bader_electrons_with_the_hole": 0.79, "correction_for_the_hole's_images_already_included_eV": 0.0}}, {"line": "F 1s", "atom": "F2", "which_is": "F, bonded to 3 W of the surface", "atoms_like_it_with_itself": 2, "bond_lengths_ang": {"surface W": [2.11, 2.19, 2.5]}, "height_over_the_clean_face's_outermost_heavy_atom_ang": 1.5, "binding_energy_eV": {"r²SCAN": 684.94, "RPBE": 684.9, "PBEsol": 685.01}, "shifts": [{"from": "free SF4's F bonded to S (the mean of 4 such atoms, at 693.94 eV in r²SCAN, which lie from 692.80 to 695.08)", "eV": {"r²SCAN": -4.08, "RPBE": -4.13, "PBEsol": -3.96}, "initial-state_part_in_r²SCAN_eV": -0.31, "final-state_part_in_r²SCAN_eV": -3.77}], "in_r²SCAN": {"bader_charge_without_and_with_the_hole_e": [-0.74, -0.07], "species'_gain_of_bader_electrons_with_the_hole": 0.43, "range_of_the_like_atoms'_initial-state_shifts_from_this_one_eV": [0.0, 0.2], "correction_for_the_hole's_images_already_included_eV": 0.0}}, {"line": "F 1s", "atom": "F3", "which_is": "F, bonded to 2 W of the surface", "atoms_like_it_with_itself": 2, "bond_lengths_ang": {"surface W": [2.11, 2.12]}, "height_over_the_clean_face's_outermost_heavy_atom_ang": 1.6, "binding_energy_eV": {"r²SCAN": 684.44, "RPBE": 684.45, "PBEsol": 684.56}, "shifts": [{"from": "free SF4's F bonded to S (the mean of 4 such atoms, at 693.94 eV in r²SCAN, which lie from 692.80 to 695.08)", "eV": {"r²SCAN": -4.58, "RPBE": -4.57, "PBEsol": -4.41}, "initial-state_part_in_r²SCAN_eV": -0.94, "final-state_part_in_r²SCAN_eV": -3.64}], "in_r²SCAN": {"bader_charge_without_and_with_the_hole_e": [-0.72, -0.06], "species'_gain_of_bader_electrons_with_the_hole": 0.39, "correction_for_the_hole's_images_already_included_eV": -0.01}}, {"line": "W 4f7/2", "atom": "W4", "which_is": "surface W bonded to 10 W, and to F and S of the species", "atoms_like_it_with_itself": 1, "bond_lengths_ang": {"W": "2.67 to 3.33", "species F": [2.19], "species S": [2.9]}, "height_over_the_clean_face's_outermost_heavy_atom_ang": 0.1, "binding_energy_eV": {"r²SCAN": 31.64, "RPBE": 31.62, "PBEsol": 31.62}, "shifts": [{"from": "the substrate's own line", "eV": {"r²SCAN": 0.25, "RPBE": 0.23, "PBEsol": 0.23}, "initial-state_part_in_r²SCAN_eV": 0.44, "final-state_part_in_r²SCAN_eV": -0.19}], "in_r²SCAN": {"bader_charge_without_and_with_the_hole_e": [0.32, -0.2], "correction_for_the_hole's_images_already_included_eV": 0.0}}, {"line": "W 4f7/2", "atom": "W5", "which_is": "surface W bonded to 10 W, and to 2 F of the species", "atoms_like_it_with_itself": 2, "bond_lengths_ang": {"W": "2.57 to 3.33", "species F": [2.11, 2.5]}, "height_over_the_clean_face's_outermost_heavy_atom_ang": 0.1, "binding_energy_eV": {"r²SCAN": 31.52, "RPBE": 31.52, "PBEsol": 31.53}, "shifts": [{"from": "the substrate's own line", "eV": {"r²SCAN": 0.13, "RPBE": 0.12, "PBEsol": 0.13}, "initial-state_part_in_r²SCAN_eV": 0.3, "final-state_part_in_r²SCAN_eV": -0.17}], "in_r²SCAN": {"bader_charge_without_and_with_the_hole_e": [0.32, -0.19], "range_of_the_like_atoms'_initial-state_shifts_from_this_one_eV": [0.0, 0.15], "correction_for_the_hole's_images_already_included_eV": 0.0}}, {"line": "W 4f7/2", "atom": "W6", "which_is": "surface W bonded to 10 W, and to S of the species", "atoms_like_it_with_itself": 3, "bond_lengths_ang": {"W": "2.65 to 3.32", "species S": [2.41]}, "height_over_the_clean_face's_outermost_heavy_atom_ang": 0.0, "binding_energy_eV": {"r²SCAN": 31.29, "RPBE": 31.28, "PBEsol": 31.28}, "shifts": [{"from": "the substrate's own line", "eV": {"r²SCAN": -0.1, "RPBE": -0.12, "PBEsol": -0.11}, "initial-state_part_in_r²SCAN_eV": 0.04, "final-state_part_in_r²SCAN_eV": -0.14}], "in_r²SCAN": {"bader_charge_without_and_with_the_hole_e": [0.23, -0.34], "correction_for_the_hole's_images_already_included_eV": 0.0}}, {"line": "W 4f7/2", "atom": "W7", "which_is": "surface W bonded to 10 W, and to F of the species", "atoms_like_it_with_itself": 5, "bond_lengths_ang": {"W": "2.60 to 3.22", "species F": [2.11]}, "height_over_the_clean_face's_outermost_heavy_atom_ang": 0.0, "binding_energy_eV": {"r²SCAN": 31.34, "RPBE": 31.35, "PBEsol": 31.36}, "shifts": [{"from": "the substrate's own line", "eV": {"r²SCAN": -0.05, "RPBE": -0.04, "PBEsol": -0.03}, "initial-state_part_in_r²SCAN_eV": 0.09, "final-state_part_in_r²SCAN_eV": -0.14}], "in_r²SCAN": {"bader_charge_without_and_with_the_hole_e": [0.28, -0.27], "range_of_the_like_atoms'_initial-state_shifts_from_this_one_eV": [-0.09, 0.1], "correction_for_the_hole's_images_already_included_eV": 0.0}}], "agreement_of_the_functionals": {"shifts_whose_sign_they_agree_on": 5, "shifts_whose_sign_they_disagree_on": 0, "other_shifts_within_0.1_eV_of_zero_in_one_or_more": 2, "their_mean_span": "0.13 eV, or 5% of the shifts' mean size"}, "clean_face's_top_atoms'_binding_energies_in_r²SCAN_eV": ["W bonded to 10 W, 0.0 Å deep: 31.16", "W bonded to 14 W, 2.2 Å deep: 31.40"], "structure": {"about": "In Å, with z along the outward normal. The atoms with lines are numbered, and the rest of the species and the slab's nearest atoms follow.", "cell_ang": [[10.951, 0.0, 0.0], [-3.65, 10.325, 0.0], [0.0, 0.0, 19.0]], "atoms": ["S1 0.00 0.00 0.00", "F2 3.45 -0.74 -0.24", "F3 -2.94 -2.60 -0.06", "W4 1.91 -1.45 -1.63", "W5 3.78 1.31 -1.63", "W6 -0.76 -1.47 -1.75", "W7 -3.62 -1.41 -1.67", "F -4.22 -4.91 -0.30", "F 5.19 1.27 -0.06", "W 4.72 -1.52 -1.73", "W 6.59 1.09 -1.63", "W -5.46 -3.99 -1.74", "W -2.52 -3.96 -1.63", "W -4.41 -6.61 -1.71", "W 1.09 1.28 -1.70", "W -1.71 1.15 -1.65", "W 0.12 -0.13 -3.86", "W 4.69 2.44 -3.86", "W -1.72 -2.74 -3.89", "W 0.13 -4.00 -1.74", "W -4.43 -2.72 -3.87", "W -2.62 -0.13 -3.85", "W 2.83 -4.01 -1.75", "W 1.03 -2.72 -3.89", "W 2.85 -0.12 -3.83", "W -5.35 -0.13 -3.85", "W 5.67 3.79 -1.76", "W 1.97 2.46 -3.92", "W 3.75 -2.69 -3.88"]}, "run_times": ["the ground state of a slab in VASP, in PBEsol and then RPBE and then r²SCAN (69 atoms): 6,717 s on 16 vCPUs (AMD EPYC).", "a core hole of a slab in VASP, in PBEsol and then RPBE and then r²SCAN, 7 runs (69 atoms): 3,577 to 8,757 s each on 16 vCPUs (AMD EPYC, Intel Xeon)."]}